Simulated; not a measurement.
{"formula": "MnPd3Cu", "space_group": "C2/c", "property": "Bader charges", "method": {"name": "r²SCAN, with Bader's analysis of the density", "program": "our DFT code", "known_error": "In our tests on over 100 crystals, our DFT code's and VASP's mean charges of an element differed by 0.01 e in the median, and by about 0.3 e at most, in perchlorates, where our DFT code's match a calculation with all the electrons."}, "notes": ["Sites are numbered by element in the order of the structure's list, and are given only where an element's atoms differ by 0.05 e or more.", "A Bader charge is not an oxidation state: in a salt it's usually smaller, and in an alloy it also counts how the atoms share the space.", "Our own script averages the atoms' charges, and gives any maximum of the density on a bond between two like atoms of a non-metal or metalloid to those atoms.", "Electrons between the atoms, as in an electride, count as an atom's unless the density has a maximum there.", "The remaining notes are on the crystal's structure and ground state.", "r²SCAN can give a metal moments that are too large, or that the real one lacks, and can choose the wrong order."], "caution": "The crystal's structure or ground state is in some doubt; see the notes after the results.", "structure": {"cell": {"a": 4.591, "b": 14.01, "c": 4.586, "beta": 104.76}, "sites": [["Mn", "4e", 0, 0.1505, 0.25], ["Pd", "4e", 0, 0.5531, 0.25], ["Pd", "4e", 0, 0.7487, 0.25], ["Pd", "4e", 0, 0.944, 0.25], ["Cu", "4e", 0, 0.3514, 0.25]], "relaxed_in": "r²SCAN", "starting_structure": "a calculated one from the Alexandria database"}, "values": {"mean_charges_e": {"Mn": 0.94, "Pd": -0.37, "Cu": 0.16}, "charges_of_unlike_sites_e": {"Pd1": -0.29, "Pd2": -0.48, "Pd3": -0.33}, "mean_basin_volumes_Å3": {"Mn": 10.8, "Pd": 16.3, "Cu": 11.7}}, "ground_state": {"method": "r²SCAN", "program": "our DFT code", "energy_above_hull_meV_per_atom": 31, "magnetic_order": "antiferromagnetic"}, "notes_on_the_results": {"notes": ["The remaining notes are on the crystal's structure and ground state.", "A non-collinear magnetic order, of which none was calculated, is likely to be lower."]}, "run_times": {"this_property": ["Our DFT code, r²SCAN single point with Bader charges (20 atoms, 384 k-points, spin-polarised): 5.8 min on 16 vCPUs (AMD EPYC)."]}}